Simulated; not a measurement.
{"series": "Responses to fields and strains: ZnO with 4 Ca on cation sites, in a cell of 48 formula units, as a film", "what_changes": "the strain", "about": "These values are gathered from the members' own records, and the series may have further members that aren't given here. A pair of members is compared in the methods that have both. The methods disagree on it if two put it in opposite orders, each by more than any stated margin, and it's otherwise too close to tell if one is within that margin. Signs are counted likewise. A percentage is null where the mean size is within the margin. Agreement between methods doesn't show that they're right.", "quantities": [{"quantity": "the wurtzite phase's static permittivity along c", "methods_and_checks": ["DFT, for one domain at 0 K, from structures that the learned potential PET-MAD proposed. Each functional has its own relaxations. Against measurements, the static permittivity of stress-free cells in r²SCAN+rVV10 had errors of +12 to +18% (2 values) in ZnO and its alloys."], "members": [{"member": "-3%", "r²SCAN+rVV10": 8.89, "r²SCAN": 9.01, "PBEsol": 9.95, "LDA": 9.32}, {"member": "-2%", "r²SCAN+rVV10": 9.08, "r²SCAN": 9.21, "PBEsol": 10.15, "LDA": 9.5}, {"member": "-1%", "r²SCAN+rVV10": 9.34, "r²SCAN": 9.47, "PBEsol": 10.4, "LDA": 9.74}, {"member": "0%", "r²SCAN+rVV10": 9.66, "r²SCAN": 9.78, "PBEsol": 10.71, "LDA": 10.04}, {"member": "1%", "r²SCAN+rVV10": 10.04, "r²SCAN": 10.15, "PBEsol": 11.09, "LDA": 10.41}, {"member": "2%", "r²SCAN+rVV10": 10.44, "r²SCAN": 10.54, "PBEsol": 11.5, "LDA": 10.82}, {"member": "3%", "r²SCAN+rVV10": 10.84, "r²SCAN": 10.92, "PBEsol": 11.92, "LDA": 11.22}], "agreement": {"margin": 0.05, "all methods": {"on_each_member's_sign": {"agree": 7, "disagree": 0}, "on_each_pair's_order": {"agree": 21, "disagree": 0}}, "r²SCAN against r²SCAN+rVV10": {"on_each_member's_sign": {"agree": 7, "disagree": 0}, "on_each_pair's_order": {"agree": 21, "disagree": 0}, "mean_difference": 0.113, "mean_absolute_difference_as_percent_of_the_mean_size": 1.2, "mean_absolute_difference_in_changes_between_members_as_percent_of_their_mean_size": 2.4}, "PBEsol against r²SCAN+rVV10": {"on_each_member's_sign": {"agree": 7, "disagree": 0}, "on_each_pair's_order": {"agree": 21, "disagree": 0}, "mean_difference": 1.06, "mean_absolute_difference_as_percent_of_the_mean_size": 10.9, "mean_absolute_difference_in_changes_between_members_as_percent_of_their_mean_size": 1.4}, "LDA against r²SCAN+rVV10": {"on_each_member's_sign": {"agree": 7, "disagree": 0}, "on_each_pair's_order": {"agree": 21, "disagree": 0}, "mean_difference": 0.394, "mean_absolute_difference_as_percent_of_the_mean_size": 4.0, "mean_absolute_difference_in_changes_between_members_as_percent_of_their_mean_size": 3.0}}}, {"quantity": "the wurtzite phase's e33, in C/m²", "methods_and_checks": ["DFT, for one domain at 0 K, from structures that the learned potential PET-MAD proposed. Each functional has its own relaxations. Against measurements, the constants e of stress-free cells in r²SCAN+rVV10 had errors of +9 to +43% (3 values) in ZnO and its alloys."], "members": [{"member": "-3%", "r²SCAN+rVV10": 1.02, "r²SCAN": 0.96, "PBEsol": 0.92, "LDA": 1.0}, {"member": "-2%", "r²SCAN+rVV10": 1.17, "r²SCAN": 1.1, "PBEsol": 1.06, "LDA": 1.14}, {"member": "-1%", "r²SCAN+rVV10": 1.33, "r²SCAN": 1.26, "PBEsol": 1.21, "LDA": 1.3}, {"member": "0%", "r²SCAN+rVV10": 1.5, "r²SCAN": 1.43, "PBEsol": 1.38, "LDA": 1.47}, {"member": "1%", "r²SCAN+rVV10": 1.69, "r²SCAN": 1.61, "PBEsol": 1.56, "LDA": 1.66}, {"member": "2%", "r²SCAN+rVV10": 1.84, "r²SCAN": 1.77, "PBEsol": 1.75, "LDA": 1.84}, {"member": "3%", "r²SCAN+rVV10": 2.0, "r²SCAN": 1.93, "PBEsol": 1.91, "LDA": 2.0}], "agreement": {"margin": 0.015, "all methods": {"on_each_member's_sign": {"agree": 7, "disagree": 0}, "on_each_pair's_order": {"agree": 21, "disagree": 0}}, "r²SCAN against r²SCAN+rVV10": {"on_each_member's_sign": {"agree": 7, "disagree": 0}, "on_each_pair's_order": {"agree": 21, "disagree": 0}, "mean_difference": -0.07, "mean_absolute_difference_as_percent_of_the_mean_size": 4.6, "mean_absolute_difference_in_changes_between_members_as_percent_of_their_mean_size": 1.3}, "PBEsol against r²SCAN+rVV10": {"on_each_member's_sign": {"agree": 7, "disagree": 0}, "on_each_pair's_order": {"agree": 21, "disagree": 0}, "mean_difference": -0.109, "mean_absolute_difference_as_percent_of_the_mean_size": 7.2, "mean_absolute_difference_in_changes_between_members_as_percent_of_their_mean_size": 4.3}, "LDA against r²SCAN+rVV10": {"on_each_member's_sign": {"agree": 7, "disagree": 0}, "on_each_pair's_order": {"agree": 21, "disagree": 0}, "mean_difference": -0.02, "mean_absolute_difference_as_percent_of_the_mean_size": 1.3, "mean_absolute_difference_in_changes_between_members_as_percent_of_their_mean_size": 3.4}}}, {"quantity": "the wurtzite phase's d33 with its plane clamped, in pm/V", "methods_and_checks": ["DFT, for one domain at 0 K, from structures that the learned potential PET-MAD proposed. Each functional has its own relaxations. Against measurements, the constants d of stress-free cells in r²SCAN+rVV10 had errors of +71 to +122% (2 values) in ZnO and its alloys."], "members": [{"member": "-3%", "r²SCAN+rVV10": 4.02, "r²SCAN": 3.84, "PBEsol": 3.73, "LDA": 3.68}, {"member": "-2%", "r²SCAN+rVV10": 5.09, "r²SCAN": 4.85, "PBEsol": 4.71, "LDA": 4.63}, {"member": "-1%", "r²SCAN+rVV10": 6.42, "r²SCAN": 6.13, "PBEsol": 5.96, "LDA": 5.83}, {"member": "0%", "r²SCAN+rVV10": 8.12, "r²SCAN": 7.74, "PBEsol": 7.53, "LDA": 7.35}, {"member": "1%", "r²SCAN+rVV10": 10.11, "r²SCAN": 9.64, "PBEsol": 9.46, "LDA": 9.25}, {"member": "2%", "r²SCAN+rVV10": 12.07, "r²SCAN": 11.64, "PBEsol": 11.7, "LDA": 11.3}, {"member": "3%", "r²SCAN+rVV10": 14.36, "r²SCAN": 13.85, "PBEsol": 14.07, "LDA": 13.38}], "agreement": {"margin": 0.05, "all methods": {"on_each_member's_sign": {"agree": 7, "disagree": 0}, "on_each_pair's_order": {"agree": 21, "disagree": 0}}, "r²SCAN against r²SCAN+rVV10": {"on_each_member's_sign": {"agree": 7, "disagree": 0}, "on_each_pair's_order": {"agree": 21, "disagree": 0}, "mean_difference": -0.357, "mean_absolute_difference_as_percent_of_the_mean_size": 4.2, "mean_absolute_difference_in_changes_between_members_as_percent_of_their_mean_size": 3.3}, "PBEsol against r²SCAN+rVV10": {"on_each_member's_sign": {"agree": 7, "disagree": 0}, "on_each_pair's_order": {"agree": 21, "disagree": 0}, "mean_difference": -0.433, "mean_absolute_difference_as_percent_of_the_mean_size": 5.0, "mean_absolute_difference_in_changes_between_members_as_percent_of_their_mean_size": 3.6}, "LDA against r²SCAN+rVV10": {"on_each_member's_sign": {"agree": 7, "disagree": 0}, "on_each_pair's_order": {"agree": 21, "disagree": 0}, "mean_difference": -0.681, "mean_absolute_difference_as_percent_of_the_mean_size": 7.9, "mean_absolute_difference_in_changes_between_members_as_percent_of_their_mean_size": 6.0}}}, {"quantity": "the wurtzite phase's thickness coupling kt², in %", "methods_and_checks": ["DFT, for one domain at 0 K, from structures that the learned potential PET-MAD proposed. Each functional has its own relaxations. This quantity wasn't checked against measurements in ZnO."], "members": [{"member": "-3%", "r²SCAN+rVV10": 5.0, "r²SCAN": 4.4, "PBEsol": 3.8, "LDA": 4.3}, {"member": "-2%", "r²SCAN+rVV10": 6.9, "r²SCAN": 6.2, "PBEsol": 5.3, "LDA": 5.9}, {"member": "-1%", "r²SCAN+rVV10": 9.3, "r²SCAN": 8.4, "PBEsol": 7.3, "LDA": 8.1}, {"member": "0%", "r²SCAN+rVV10": 12.5, "r²SCAN": 11.4, "PBEsol": 9.9, "LDA": 10.8}, {"member": "1%", "r²SCAN+rVV10": 16.1, "r²SCAN": 14.7, "PBEsol": 13.1, "LDA": 14.3}, {"member": "2%", "r²SCAN+rVV10": 19.4, "r²SCAN": 18.1, "PBEsol": 16.7, "LDA": 17.8}, {"member": "3%", "r²SCAN+rVV10": 23.0, "r²SCAN": 21.6, "PBEsol": 20.3, "LDA": 21.2}], "agreement": {"margin": 0.15, "all methods": {"on_each_member's_sign": {"agree": 7, "disagree": 0}, "on_each_pair's_order": {"agree": 21, "disagree": 0}}, "r²SCAN against r²SCAN+rVV10": {"on_each_member's_sign": {"agree": 7, "disagree": 0}, "on_each_pair's_order": {"agree": 21, "disagree": 0}, "mean_difference": -1.06, "mean_absolute_difference_as_percent_of_the_mean_size": 8.0, "mean_absolute_difference_in_changes_between_members_as_percent_of_their_mean_size": 4.9}, "PBEsol against r²SCAN+rVV10": {"on_each_member's_sign": {"agree": 7, "disagree": 0}, "on_each_pair's_order": {"agree": 21, "disagree": 0}, "mean_difference": -2.26, "mean_absolute_difference_as_percent_of_the_mean_size": 17.1, "mean_absolute_difference_in_changes_between_members_as_percent_of_their_mean_size": 9.7}, "LDA against r²SCAN+rVV10": {"on_each_member's_sign": {"agree": 7, "disagree": 0}, "on_each_pair's_order": {"agree": 21, "disagree": 0}, "mean_difference": -1.4, "mean_absolute_difference_as_percent_of_the_mean_size": 10.6, "mean_absolute_difference_in_changes_between_members_as_percent_of_their_mean_size": 6.3}}}, {"quantity": "the wurtzite phase's C33, in GPa", "methods_and_checks": ["DFT, for one domain at 0 K, from structures that the learned potential PET-MAD proposed. Each functional has its own relaxations. Against measurements, the stiffness of stress-free cells in r²SCAN+rVV10 had errors of −19 to +14% (5 values) in ZnO and its alloys."], "members": [{"member": "-3%", "r²SCAN+rVV10": 254.0, "r²SCAN": 251.0, "PBEsol": 248.0, "LDA": 272.0}, {"member": "-2%", "r²SCAN+rVV10": 230.0, "r²SCAN": 228.0, "PBEsol": 225.0, "LDA": 247.0}, {"member": "-1%", "r²SCAN+rVV10": 207.0, "r²SCAN": 206.0, "PBEsol": 204.0, "LDA": 223.0}, {"member": "0%", "r²SCAN+rVV10": 185.0, "r²SCAN": 185.0, "PBEsol": 184.0, "LDA": 200.0}, {"member": "1%", "r²SCAN+rVV10": 167.0, "r²SCAN": 167.0, "PBEsol": 165.0, "LDA": 180.0}, {"member": "2%", "r²SCAN+rVV10": 153.0, "r²SCAN": 152.0, "PBEsol": 149.0, "LDA": 163.0}, {"member": "3%", "r²SCAN+rVV10": 139.0, "r²SCAN": 139.0, "PBEsol": 136.0, "LDA": 149.0}], "agreement": {"margin": 1.5, "all methods": {"on_each_member's_sign": {"agree": 7, "disagree": 0}, "on_each_pair's_order": {"agree": 21, "disagree": 0}}, "r²SCAN against r²SCAN+rVV10": {"on_each_member's_sign": {"agree": 7, "disagree": 0}, "on_each_pair's_order": {"agree": 21, "disagree": 0}, "mean_difference": -1.0, "mean_absolute_difference_as_percent_of_the_mean_size": 0.5, "mean_absolute_difference_in_changes_between_members_as_percent_of_their_mean_size": 2.6}, "PBEsol against r²SCAN+rVV10": {"on_each_member's_sign": {"agree": 7, "disagree": 0}, "on_each_pair's_order": {"agree": 21, "disagree": 0}, "mean_difference": -3.43, "mean_absolute_difference_as_percent_of_the_mean_size": 1.8, "mean_absolute_difference_in_changes_between_members_as_percent_of_their_mean_size": 4.1}, "LDA against r²SCAN+rVV10": {"on_each_member's_sign": {"agree": 7, "disagree": 0}, "on_each_pair's_order": {"agree": 21, "disagree": 0}, "mean_difference": 14.1, "mean_absolute_difference_as_percent_of_the_mean_size": 7.4, "mean_absolute_difference_in_changes_between_members_as_percent_of_their_mean_size": 7.6}}}]}